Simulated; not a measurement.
{"material": "amorphous SiO₂/largely crystalline HfO₂ with an oxide layer of 50% Ce and 50% Nb", "family": "dipole layers between amorphous silica and largely crystalline hafnia", "design": {"dopant": "Nb", "codopant": "Ce", "share": 50}, "added_cations_1e14_per_cm2": {"Ce": 3.63, "Nb": 3.63}, "method": "Learned potentials made this structure. NEP89 quenched the two films, and PET-MAD relaxed them, and then, with every mass set to 25 u, melted the middle of the stack at 5000 K, held it at 3200 K for 4.5 ps, cooled it to 1400 K in 9 ps and then to 100 K, and relaxed it. r²SCAN at 500 eV (PAW, Γ point, dipole correction) then relaxed it for up to 12 steps, towards 0.12 eV/Å. Atoms tagged 0 stayed where the potentials put them, and those tagged 2 moved as one body. The undoped stacks' and crystalline oxides' values were calculated beforehand in the DFT code, with the same PAW files. A threshold shift is the vacuum step of a blank, which is the same stack with a layer of HfO₂, less this stack's.", "check_against_measurements": "This method missed its check: for six elements, differences between mean shifts were 0.32 V off, where 0.25 was allowed and predicting no change gives 0.44. That supports a large change's direction, and not its size. The other quantities are unchecked. No measured shift was compared for Ce. No measured shift was compared for Nb.", "limits": "There is no silicon channel, gate metal or fixed charge, and the layer was put at the interface by hand. The potentials have no explicit long-range electrostatics. PET-MAD's energies favour large dipoles more than r²SCAN's do, so it probably exaggerates differences between layers. The slab's free faces can set its gap. The melt's height is fixed by an assumed volume for each oxide, which the added thickness mostly repeats.", "note": "This is one small glass. Its step scatters from glass to glass by 0.6 to 1.2 V, depending on the layer, so only the mean of many is a prediction. A state's shares are as the DFT code divides it among the atoms, and another division would give other shares.", "zero_of_the_shifts": "The blank only adds HfO₂ to HfO₂, which should shift nothing, yet its vacuum step lies 0.26 ± 0.05 V from that of the stack with no layer, for an unknown cause. So the zero of these shifts is unsure by about that much, and those from the blank were mostly more negative than the measured ones.", "threshold_shift_of_all_cells_V": {"mean": -0.477, "standard_error": 0.052, "cells": 123, "mean_from_the_stack_with_no_layer": -0.204}, "r2SCAN": {"vacuum_step_hafnia_less_silica_eV": -0.83, "slab_gap_eV": 1.76, "highest_filled_state_shares": {"O": 0.75, "Si": 0.0, "Hf": 0.01, "Nb": 0.0, "Ce": 0.23}, "lowest_empty_state_shares": {"O": 0.04, "Si": 0.0, "Hf": 0.0, "Nb": 0.0, "Ce": 0.95}, "threshold_shift_V": -0.054, "largest_force_left_eV_per_angstrom": 0.076, "dopants": {"Ce": {"effective_coordination_number": 4.79, "oxygen_bond_angstrom": 2.206, "share_of_its_oxygens_on_Si": 0.24, "share_of_its_oxygens_on_Hf": 0.53}, "Nb": {"effective_coordination_number": 4.51, "oxygen_bond_angstrom": 1.9, "share_of_its_oxygens_on_Si": 0.21, "share_of_its_oxygens_on_Hf": 0.63}}, "Si_O_Si_bridges": 43, "oxygens_on_one_Si": 10, "O_O_bonds": 0}, "structure_from_the_learned_potentials": {"cell_angstrom": [10.5, 10.5, 30.0], "elements": "O Si O O O O Si O O O Si O O Si O O Si Si Si O O Si O O O Si Si O Si O O O Si O O Si Si O O Si O Si O Si O O O O Si Si O O Si O O Si O O Si O O O O O O O Si O O O Si O O O Hf O O O O O Hf O O Hf O O Hf O O O Hf O O O Hf O O O Hf O Hf O O O O O O O O O O O Hf O O Hf Hf Hf O O Hf O O Hf Hf Hf Hf Hf Hf Hf O O O Hf Hf Hf O O O O O O Hf O Nb O O O O O O O Nb O O Ce O Ce O O Nb Ce O O O O Nb O O Ce", "tags": "01001000101100110111010010110011010010011000100000010010000101110110111111221222111211221221211221211122211212222211212222212122211111112111121211111111111111111111111111", "positions_angstrom": [[7.891, 5.193, 6.528], [9.263, 2.028, 10.662], [6.822, 0.282, 8.258], [1.609, 0.13, 8.208], [1.861, 1.654, 10.477], [0.536, 1.276, 6.087], [8.693, 3.921, 7.192], [8.406, 7.182, 8.229], [4.11, 8.926, 12.382], [0.491, 7.145, 8.122], [8.973, 4.868, 10.229], [7.793, 1.779, 10.065], [2.058, 3.404, 5.578], [9.74, 7.282, 9.168], [10.099, 5.976, 10.081], [6.828, 8.494, 10.07], [4.563, 2.6, 8.467], [3.683, 9.201, 10.837], [2.562, 5.595, 11.616], [7.74, 5.79, 10.696], [5.439, 8.671, 7.961], [0.877, 8.363, 11.362], [3.94, 5.146, 5.44], [1.858, 6.798, 5.849], [3.191, 5.443, 10.133], [4.308, 0.776, 6.138], [6.571, 6.887, 10.459], [2.064, 9.416, 10.903], [6.03, 9.64, 9.112], [7.02, 7.79, 6.055], [4.377, 6.785, 15.012], [9.489, 1.121, 11.963], [7.302, 1.797, 8.524], [10.149, 8.457, 10.23], [4.41, 7.724, 5.694], [0.564, 7.515, 6.525], [3.3, 9.761, 15.905], [9.622, 7.086, 5.898], [4.414, 2.258, 5.389], [2.954, 2.598, 11.205], [3.053, 2.385, 14.994], [1.221, 1.483, 9.011], [6.127, 2.892, 8.564], [3.434, 6.524, 6.175], [3.561, 1.73, 12.449], [3.928, 3.719, 7.512], [5.436, 10.142, 5.781], [4.317, 1.161, 7.73], [8.194, 6.815, 6.649], [3.628, 3.622, 5.923], [8.135, 2.38, 7.24], [0.924, 3.766, 15.995], [0.884, 2.815, 6.507], [3.536, 6.479, 7.785], [10.146, 1.535, 9.394], [1.424, 10.497, 6.587], [8.848, 4.271, 8.753], [2.868, 0.084, 5.85], [5.616, 8.594, 6.344], [9.371, 3.591, 11.141], [0.703, 9.109, 6.268], [5.9, 6.803, 11.927], [2.231, 3.956, 11.821], [4.792, 10.189, 10.09], [10.112, 3.799, 6.419], [4.034, 2.768, 10.0], [4.056, 6.468, 9.266], [1.507, 2.741, 8.024], [5.644, 6.175, 9.334], [1.489, 6.86, 11.602], [3.725, 1.28, 14.005], [3.821, 7.87, 9.978], [6.446, 0.964, 16.954], [4.785, 0.82, 18.987], [10.118, 0.674, 23.081], [8.371, 10.058, 22.794], [10.139, 1.286, 20.833], [6.619, 9.736, 24.606], [8.369, 7.334, 22.602], [8.366, 2.084, 22.595], [6.551, 10.203, 15.35], [0.488, 1.03, 14.438], [3.039, 0.397, 17.036], [4.868, 8.588, 24.183], [4.84, 4.164, 15.78], [6.532, 0.862, 20.869], [1.367, 8.59, 24.187], [1.367, 4.812, 22.797], [3.142, 0.935, 20.941], [4.867, 10.059, 22.792], [8.367, 3.335, 24.181], [1.462, 1.0, 19.035], [8.368, 4.809, 22.795], [4.576, 8.682, 18.577], [8.579, 7.524, 20.458], [3.119, 2.043, 24.55], [3.122, 7.294, 24.559], [10.116, 6.306, 20.998], [6.618, 5.923, 23.086], [3.168, 8.696, 20.694], [10.217, 10.211, 19.067], [2.954, 3.377, 17.798], [4.866, 4.811, 22.795], [6.614, 7.295, 24.554], [6.617, 2.043, 24.548], [3.022, 6.134, 20.804], [5.277, 1.081, 14.488], [4.864, 7.336, 22.599], [9.228, 8.389, 18.547], [4.866, 2.085, 22.595], [10.114, 2.042, 24.554], [1.367, 10.06, 22.794], [3.117, 0.674, 23.08], [1.364, 7.338, 22.604], [3.004, 10.355, 14.419], [8.209, 2.088, 20.478], [8.369, 8.588, 24.185], [6.768, 4.743, 19.48], [3.116, 9.736, 24.607], [1.364, 2.087, 22.597], [4.866, 3.335, 24.18], [10.119, 9.734, 24.61], [10.115, 7.292, 24.563], [1.315, 7.579, 20.503], [10.117, 5.925, 23.088], [1.531, 2.294, 20.546], [1.366, 3.338, 24.183], [6.62, 0.672, 23.079], [3.116, 5.926, 23.087], [6.51, 10.208, 18.766], [8.095, 6.233, 18.846], [6.563, 3.433, 21.024], [8.363, 3.544, 19.225], [4.553, 7.207, 17.048], [4.884, 7.465, 20.39], [4.943, 2.274, 20.488], [6.617, 4.484, 24.608], [6.627, 6.193, 20.987], [6.701, 8.603, 20.062], [7.21, 9.126, 17.076], [4.825, 9.215, 16.015], [10.117, 4.483, 24.611], [3.072, 10.115, 19.223], [3.116, 4.484, 24.61], [9.9, 0.056, 13.456], [1.279, 6.301, 18.903], [0.222, 8.964, 12.736], [8.306, 0.529, 19.105], [1.403, 8.92, 18.832], [10.336, 0.357, 17.151], [2.985, 5.886, 17.199], [2.537, 8.418, 16.315], [8.028, 7.38, 17.273], [4.935, 6.063, 18.927], [3.535, 5.917, 12.85], [1.079, 1.941, 16.615], [1.403, 6.217, 15.02], [0.928, 7.076, 16.823], [6.339, 8.537, 14.057], [5.512, 3.333, 18.744], [4.975, 7.552, 13.372], [2.942, 4.822, 15.02], [10.138, 8.894, 20.786], [3.286, 3.5, 20.476], [6.419, 6.578, 16.745], [1.025, 3.886, 19.483], [2.607, 4.827, 19.067], [8.365, 10.382, 14.445], [9.314, 6.996, 16.061], [4.782, 2.422, 16.867]]}, "structure_after_r2SCAN": {"cell_angstrom": [10.5, 10.5, 30.0], "elements": "O Si O O O O Si O O O Si O O Si O O Si Si Si O O Si O O O Si Si O Si O O O Si O O Si Si O O Si O Si O Si O O O O Si Si O O Si O O Si O O Si O O O O O O O Si O O O Si O O O Hf O O O O O Hf O O Hf O O Hf O O O Hf O O O Hf O O O Hf O Hf O O O O O O O O O O O Hf O O Hf Hf Hf O O Hf O O Hf Hf Hf Hf Hf Hf Hf O O O Hf Hf Hf O O O O O O Hf O Nb O O O O O O O Nb O O Ce O Ce O O Nb Ce O O O O Nb O O Ce", "tags": "01001000101100110111010010110011010010011000100000010010000101110110111111221222111211221221211221211122211212222211212222212122211111112111121211111111111111111111111111", "positions_angstrom": [[7.891, 5.193, 6.528], [9.268, 2.043, 10.64], [6.822, 0.282, 8.258], [1.609, 0.13, 8.208], [1.851, 1.706, 10.477], [0.536, 1.276, 6.087], [8.693, 3.921, 7.192], [8.406, 7.182, 8.229], [4.051, 9.038, 12.348], [0.491, 7.145, 8.122], [8.972, 4.878, 10.227], [7.793, 1.789, 10.062], [2.058, 3.404, 5.578], [9.74, 7.282, 9.168], [10.106, 5.976, 10.074], [6.85, 8.52, 10.059], [4.563, 2.6, 8.467], [3.659, 9.251, 10.791], [2.572, 5.67, 11.611], [7.746, 5.808, 10.696], [5.439, 8.671, 7.961], [0.874, 8.419, 11.336], [3.94, 5.146, 5.44], [1.858, 6.798, 5.849], [3.216, 5.484, 10.14], [4.308, 0.776, 6.138], [6.588, 6.919, 10.474], [2.041, 9.459, 10.807], [6.03, 9.64, 9.112], [7.02, 7.79, 6.055], [4.44, 7.098, 14.981], [9.52, 1.138, 11.934], [7.302, 1.797, 8.524], [10.122, 8.468, 10.227], [4.41, 7.724, 5.694], [0.564, 7.515, 6.525], [3.436, 10.071, 15.911], [9.622, 7.086, 5.898], [4.414, 2.258, 5.389], [2.934, 2.688, 11.177], [3.163, 2.68, 14.92], [1.221, 1.483, 9.011], [6.127, 2.892, 8.564], [3.434, 6.524, 6.175], [3.604, 1.869, 12.406], [3.928, 3.719, 7.512], [5.436, 10.142, 5.781], [4.317, 1.161, 7.73], [8.194, 6.815, 6.649], [3.628, 3.622, 5.923], [8.135, 2.38, 7.24], [1.091, 4.149, 15.894], [0.884, 2.815, 6.507], [3.536, 6.479, 7.785], [10.142, 1.533, 9.372], [1.424, 10.497, 6.587], [8.848, 4.271, 8.753], [2.868, 0.084, 5.85], [5.616, 8.594, 6.344], [9.376, 3.6, 11.131], [0.703, 9.109, 6.268], [5.948, 6.904, 11.954], [2.209, 4.038, 11.797], [4.791, 10.22, 10.059], [10.112, 3.799, 6.419], [4.02, 2.811, 9.977], [4.073, 6.5, 9.263], [1.507, 2.741, 8.024], [5.657, 6.205, 9.352], [1.486, 6.92, 11.571], [3.818, 1.536, 13.973], [3.834, 7.905, 9.968], [6.555, 1.329, 16.871], [4.901, 1.241, 18.939], [10.222, 1.158, 23.028], [8.475, 10.542, 22.741], [10.249, 1.748, 20.779], [6.723, 10.22, 24.553], [8.473, 7.818, 22.549], [8.47, 2.568, 22.542], [6.653, 10.522, 15.302], [0.618, 1.219, 14.361], [3.18, 0.746, 16.997], [4.972, 9.072, 24.13], [4.944, 4.492, 15.71], [6.644, 1.322, 20.809], [1.471, 9.074, 24.134], [1.471, 5.296, 22.744], [3.251, 1.4, 20.883], [4.971, 10.543, 22.739], [8.471, 3.819, 24.128], [1.565, 1.427, 18.97], [8.472, 5.293, 22.742], [4.661, 9.071, 18.545], [8.685, 7.976, 20.411], [3.223, 2.527, 24.498], [3.226, 7.778, 24.506], [10.226, 6.758, 20.936], [6.722, 6.407, 23.033], [3.282, 9.156, 20.677], [10.329, 10.638, 19.027], [3.049, 3.708, 17.755], [4.969, 5.295, 22.742], [6.718, 7.779, 24.501], [6.721, 2.527, 24.496], [3.134, 6.595, 20.764], [5.382, 1.364, 14.41], [4.968, 7.82, 22.546], [9.344, 8.802, 18.494], [4.969, 2.569, 22.542], [10.218, 2.526, 24.501], [1.471, 10.544, 22.741], [3.221, 1.158, 23.027], [1.468, 7.822, 22.552], [3.111, 10.617, 14.419], [8.322, 2.541, 20.424], [8.473, 9.072, 24.132], [6.866, 5.172, 19.434], [3.22, 10.22, 24.554], [1.468, 2.571, 22.544], [4.97, 3.819, 24.128], [10.223, 10.218, 24.557], [10.219, 7.776, 24.51], [1.428, 8.013, 20.454], [10.221, 6.409, 23.036], [1.637, 2.727, 20.482], [1.47, 3.822, 24.13], [6.723, 1.156, 23.026], [3.22, 6.41, 23.034], [6.632, 10.645, 18.722], [8.204, 6.657, 18.809], [6.67, 3.891, 20.974], [8.46, 3.977, 19.15], [4.629, 7.562, 17.033], [4.975, 7.896, 20.346], [5.049, 2.717, 20.432], [6.721, 4.968, 24.556], [6.72, 6.647, 20.929], [6.813, 9.045, 20.002], [7.323, 9.522, 17.046], [4.966, 9.539, 15.993], [10.221, 4.967, 24.558], [3.182, 10.535, 19.188], [3.22, 4.968, 24.558], [10.023, 0.18, 13.454], [1.428, 6.727, 18.855], [0.278, 9.06, 12.717], [8.42, 0.978, 19.052], [1.508, 9.358, 18.818], [10.425, 0.731, 17.092], [3.079, 6.197, 17.147], [2.695, 8.739, 16.379], [8.127, 7.782, 17.235], [5.008, 6.468, 18.886], [3.547, 6.019, 12.84], [1.201, 2.257, 16.503], [1.499, 6.654, 14.982], [1.009, 7.401, 16.757], [6.369, 8.878, 13.936], [5.606, 3.762, 18.693], [5.056, 7.786, 13.353], [3.005, 5.101, 14.985], [10.23, 9.351, 20.737], [3.394, 3.954, 20.422], [6.514, 6.986, 16.708], [1.126, 4.311, 19.407], [2.724, 5.219, 18.99], [8.512, 10.549, 14.48], [9.394, 7.388, 16.005], [4.89, 2.782, 16.828]]}, "run_times": ["melt and quench of 2 cells with the learned potential PET-MAD, 64 runs (170 atoms): 2,594 to 6,460 s each on 4 vCPUs (AMD EPYC, Intel Xeon).", "r²SCAN relaxation, 128 runs (170 atoms): 470 to 13,228 s each on 16 vCPUs (AMD EPYC, Intel Xeon).", "HSE06 single point, 4 runs (170 atoms): 803 to 1,091 s each on 16 vCPUs (AMD EPYC)."]}